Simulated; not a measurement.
{"formula": "LaTaO4", "space_group": "Cmc2_1", "property": "Seebeck coefficient against doping and temperature", "of": {"carriers": "holes"}, "method": {"name": "Boltzmann equation at a constant relaxation time, on HSE06's bands with spin–orbit coupling, as our own script fitted them to its levels and r²SCAN's", "program": "The DFT code and BoltzTraP2 26.3.1", "known_error": "In our only tests with gaps over 1 eV in r²SCAN, on three oxides and TiCoSb, whose gaps reach 2.2 eV, it fell short of all 14 measured coefficients, typically by a third."}, "notes": ["BoltzTraP2 interpolated the bands from 303 k-points that symmetry leaves distinct, and misses further points near the edges by about 1 meV.", "Each mass is that of one parabolic band with as many holes and the same conductivity or Seebeck coefficient.", "The values without an axis are for grains of all orientations side by side.", "While one sign of carrier conducts, the coefficient depends on how the relaxation time changes with energy, and not on its length. The second set of values has scattering in proportion to the density of states, which in doped crystals missed measurements by more, nearly always falling short, and sometimes had the wrong sign.", "Doping only moves the Fermi level in the static crystal's bands, which is crude at 10²¹ per cm³. Phonon drag and polarons are left out, and whether the crystal can be so doped or so heated isn't calculated.", "The remaining notes are on the crystal's structure and ground state.", "In a wide-gap oxide of Ti, V, Nb, Ta, Mo or W, the gap in r²SCAN is typically 0 to 15% below the measured edge of absorption, by our tests."], "caution": "Some of these results are doubtful; see the notes after them.", "structure": {"cell": {"a": 3.952, "b": 14.714, "c": 5.648}, "sites": [["La", "4a", 0, 0.1712, 0], ["Ta", "4a", 0, 0.4149, 0.047], ["O", "4a", 0, 0.0865, 0.5798], ["O", "4a", 0, 0.301, 0.2534], ["O", "4a", 0, 0.3368, 0.78], ["O", "4a", 0, 0.4693, 0.3898]], "relaxed_in": "r²SCAN", "starting_structure": "a measured one from the Crystallography Open Database"}, "values": {"net_doping_per_cm3": [1e+18, 1e+19, 1e+20, 1e+21], "seebeck_coefficient_microvolt_per_K": {"300 K": [738, 540, 342, 149], "600 K": [801, 603, 405, 208], "900 K": [840, 642, 444, 247]}, "seebeck_coefficient_with_scattering_by_density_of_states_microvolt_per_K": {"300 K": [714, 516, 320, 137], "600 K": [776, 578, 379, 181], "900 K": [810, 612, 413, 215]}, "seebeck_coefficient_by_axis_microvolt_per_K": {"a": {"300 K": [734, 536, 338, 140], "600 K": [785, 587, 388, 189], "900 K": [821, 622, 424, 226]}, "b": {"300 K": [803, 605, 409, 232], "600 K": [890, 692, 493, 293], "900 K": [905, 707, 508, 306]}, "c": {"300 K": [735, 537, 341, 162], "600 K": [817, 619, 421, 226], "900 K": [859, 661, 463, 266]}}, "conductivity_over_relaxation_time_1e18_per_ohm_m_s": {"300 K": [0.0088, 0.088, 0.87, 8.0], "600 K": [0.0071, 0.071, 0.71, 6.7], "900 K": [0.0059, 0.059, 0.59, 5.6]}, "conductivity_over_relaxation_time_by_axis_1e18_per_ohm_m_s": {"a": {"300 K": [0.022, 0.22, 2.2, 20], "600 K": [0.016, 0.16, 1.6, 15], "900 K": [0.012, 0.12, 1.2, 11]}, "b": {"300 K": [0.0016, 0.016, 0.16, 1.7], "600 K": [0.0025, 0.026, 0.26, 2.8], "900 K": [0.003, 0.03, 0.3, 3.2]}, "c": {"300 K": [0.003, 0.03, 0.29, 2.6], "600 K": [0.0026, 0.026, 0.26, 2.5], "900 K": [0.0023, 0.023, 0.23, 2.3]}}, "fermi_level_below_the_valence_band_top_eV": {"300 K": [-0.17, -0.11, -0.04, 0.03], "600 K": [-0.38, -0.26, -0.14, -0.01], "900 K": [-0.61, -0.43, -0.25, -0.07]}, "conductivity_mass_in_electron_masses": {"300 K": [3.2, 3.2, 3.2, 3.5], "600 K": [4.0, 4.0, 4.0, 4.2], "900 K": [4.8, 4.8, 4.8, 5.0]}, "seebeck_mass_in_electron_masses": {"300 K": [6.7, 6.7, 6.6, 6.0], "600 K": [5.4, 5.4, 5.4, 5.1], "900 K": [4.9, 4.9, 4.9, 4.7]}, "highest_power_factor_over_relaxation_time_1e10_W_per_m_K2_s": {"300 K": 18, "600 K": 29, "900 K": 34}, "doping_at_that_power_factor_per_cm3": {"300 K": 7e+20, "600 K": 1e+21, "900 K": 1e+21}, "seebeck_coefficient_at_that_power_factor_microvolt_per_K": {"300 K": 174, "600 K": 208, "900 K": 247}, "gap_of_these_bands_eV": 4.88}, "ground_state": {"method": "r²SCAN", "program": "dft", "energy_above_hull_meV_per_atom": 0, "magnetic_order": "none"}, "notes_on_the_results": {"notes": ["The bands are r²SCAN's, corrected by a fit to HSE06's own levels at 42 k-points. Near the edges the fit misses a point that is left out of it by about 3 meV, on average.", "The bands have a gap of 4.88 eV, against a gap of 3.81 eV in r²SCAN with spin–orbit coupling. HSE06 places f bands only roughly, so these results would be unreliable if the narrow f bands of La lay near a band edge, which this calculation doesn't tell.", "Within 0.3 eV of their top, the valence bands have maxima at a point near k = (0.5, 0.5, 0.35) (2 valleys, with one spin), at a point near k = (0.51, 0.01, 0.36) (one valley, with one spin, 0.01 eV lower), at a point near k = (0.44, 0, 0) (2 valleys, with one spin, 0.01 eV lower), at the zone-boundary point k = (0.5, 0.5, 0.5) (one valley, 0.04 eV lower) and further off at other points. Here k is in the reciprocal axes of the conventional cell. Valleys with a barrier of under 15 meV between them count as one. Where the coupling parts the spins, a valley that is named for a point may lie beside it.", "The highest power factor is sought among the dopings of 10¹⁷ to 10²¹ per cm³ that give the coefficient the carriers' own sign, and leave the Fermi level within 0.5 eV of the gap. At 600 and 900 K it is still rising at one of those limits."]}, "run_times": {"this_property": ["r²SCAN+SOC single point with band energies, 6 runs (12 atoms, 48 k-points): from 16 s (bands at 12 k-points) to 1.9 min (bands at 109 k-points) on 16 vCPUs, summing to 4.6 min.", "Gaussian-process model of a hybrid's correction to the bands, 3 runs: 2 to 3 s each on 4 vCPUs (Intel Xeon), summing to 7 s.", "HSE06+SOC single point with band energies, 2 runs (12 atoms, 36 k-points, light settings): 9.3 min (bands at 12 k-points) and 9.7 min (bands at 18 k-points) on 16 vCPUs (AMD EPYC).", "BoltzTraP2, band interpolation and Boltzmann transport (12 atoms, 26 bands, 303 irreducible k-points): 11 s on 4 vCPUs (Intel Xeon).", "BoltzTraP2, band interpolation and search for valleys (12 atoms, 26 bands, 303 irreducible k-points): 4 s on 4 vCPUs (Intel Xeon).", "Together these used 6.3 vCPU-hours."]}}